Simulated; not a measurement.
{"step": "CF* → C* + F*", "covered_by": "C*, 4 in the cell, or 3.9 a nm²", "face": "Ru(0001)", "about": "Part of a network of reactions for the thermal atomic layer deposition of Ru on itself. The slab was cut from the crystal at rev-vdW-DF2's lattice (a = 2.711, c = 4.276 Å), and is 6.4 Å thick, with its lowest 50% of atoms held. In rev-vdW-DF2's tests of this slab with Cl, CO and an adatom, a finer k-mesh than the energies' moved an energy of adsorption by up to 0.01 eV (0.5%), a wider cell (where the site was the same) by 0.01 eV (0.6%), and more held layers by 0.07 eV (3.3%), where the percentages are of those energies' mean size.", "method": "Plane-wave PAW DFT in our DFT code. rev-vdW-DF2 made the structures and vibrations, from starts that learned potentials proposed, and r²SCAN+rVV10, optB88-vdW and RPBE are single points on those structures. optB88-vdW is close kin to rev-vdW-DF2, so their agreement shows little. RPBE has no dispersion, so it binds large fragments too weakly, to the slab and to each other. A star marks what is adsorbed. Energies are electronic, with no zero-point energy unless they say so. PET-MAD ran with D3 dispersion. The slab is Ru64, with its lowest 32 atoms held, in a cell of 1.02 nm² by 22.5 Å, with a dipole correction. Its k-mesh is 2×2 shifted for structures and 3×3 shifted for energies, which are extrapolated from a Gaussian smearing of 0.2 eV. Each energy had a search for lower electronic states. rev-vdW-DF2's also tested for a magnet, and the other methods have spin only where it found one. In a bond or a structure the slab's atoms are marked (s) and the layer's (l), and z is from the slab's highest atom under the layer alone. Atoms count as bonded within 1.22 times the sum of their covalent radii plus 0.1 Å, and hollows of different stacking aren't told apart. Wavenumbers are with the slab held still, so by the reduced mass the stretch of a bond to one of its atoms is too low, by up to about half where that atom is much the lighter. The layer is held still too, so the stretch of a heavy atom's bond to one of its light atoms can be several times too low. The layer's copies are spectators, and whatever the equation names is added to them. Every structure has that same count, which stay whole on the slab but are arranged anew, and its energy is taken against the layer alone, as its own search arranged it, which needn't be the lowest way. What is added can squeeze the spectators into the rest of a small cell, which can cost more than on a wide face at this coverage. Only a metal atom that is added, bare or in a complex, may bond to spectators, and not if one of its ligands is their like. Any other bond to one counts as another species, and so as another step. Whether such a layer would form, or last at a process's temperature, isn't tested here. Each reactant and product is at its lowest found, in a cell of its own with the whole layer.", "the_layer_alone_in_rev-vdW-DF2": {"copies_by_their_bonds": {"C to 3 Ru": 4}}, "search": "The learned potential PET-MAD began 18 scans and 40 guesses with the bonds half made, tried tops in 112 further arrangements of the spectators, and refined the lowest. DFT tried 3 of its lowest paths, and a lower one may exist. Moves between sites, of the spectators too, are taken to be faster than the step.", "known_errors": ["Against 15 barriers of small molecules on Ru, Rh, Ir and NiAl, derived from measurements (three are those of functionals that match molecular beams, one of them RPBE), the mean absolute error was 0.41 eV (46% of the mean size) in rev-vdW-DF2, 0.50 (55%) in r²SCAN+rVV10, 0.35 (39%) in optB88-vdW and 0.16 (18%) in RPBE. On average rev-vdW-DF2 put the 7 from the gas 0.56 eV (77%) too low, the 5 splittings on the surface 0.29 eV (31%) too low and the 3 recombinations 0.28 eV (22%) too high. In rev-vdW-DF2, 29 differences between them of over 0.2 eV (0.87 on average) were 58% off, and 86% had the right sign. So rev-vdW-DF2 missed our pass mark (0.2 eV and 25%, with differences under 50% off and 85% right in sign). RPBE met it. Trends between faces are barely tested. No measured case had a halogen, a precursor or a large ligand, or was on Mo or a silicide.", "That check is of clean faces. Among spectators only two values were checked, water's binding among O on Ru and CO's barrier to burning among O on Rh (with 0.44 of a layer, against the measured 0.5), and the mean absolute error was 0.18 eV (20% of the mean size) in rev-vdW-DF2, 0.33 (37%) in r²SCAN+rVV10, 0.18 (21%) in optB88-vdW and 0.27 (30%) in RPBE. These are too few for a pass.", "A lower arrangement may exist. A fragment that is no step's reactant has seldom had such a start.", "Of 161 random states and tops on covered faces, a search twice as long from another seed found one lower by over 0.1 eV for 29 (18%), by 1.12 eV at most, and only a higher one for 25. It found one for 1 of the 2 that had none.", "In 14 random cases with no spin in the narrower cells, VASP's r²SCAN+rVV10 gave the saddles' heights over their two ends within 0.008 eV of this program's on average (1.0% of their mean size), and 0.04 eV at worst."], "outcome": "The top is a saddle that was converged on DFT's forces, with a negative curvature along its mode. DFT relaxations from its two sides gave the structures before and after it. Those could stop at 0.05 eV/Å, so either may be a shelf and no true minimum.", "top_above_the_reactants_eV": {"covered": {"rev-vdW-DF2": 1.34, "r²SCAN+rVV10": 1.35, "optB88-vdW": 1.31, "RPBE": 1.48, "range": "0.17 eV, 12% of their mean size (0.04 eV without RPBE)"}, "clean": {"rev-vdW-DF2": 0.97, "r²SCAN+rVV10": 0.96, "optB88-vdW": 0.95, "RPBE": 1.04}}, "top_above_the_products_eV": {"covered": {"rev-vdW-DF2": 1.02, "r²SCAN+rVV10": 1.2, "optB88-vdW": 1.03, "RPBE": 0.96, "range": "0.24 eV, 23% of their mean size (0.18 eV without RPBE)"}, "clean": {"rev-vdW-DF2": 1.3, "r²SCAN+rVV10": 1.49, "optB88-vdW": 1.32, "RPBE": 1.22}}, "reaction_energy_eV": {"covered": {"rev-vdW-DF2": 0.32, "r²SCAN+rVV10": 0.16, "optB88-vdW": 0.28, "RPBE": 0.52, "range": "0.36 eV, 112% of their mean size (0.16 eV without RPBE)", "signs": "agree"}, "clean": {"rev-vdW-DF2": -0.33, "r²SCAN+rVV10": -0.53, "optB88-vdW": -0.36, "RPBE": -0.17}}, "rise_of_the_top_from_the_clean_face_eV": {"rev-vdW-DF2": 0.85, "r²SCAN+rVV10": 0.93, "optB88-vdW": 0.86, "RPBE": 0.91, "range": "0.08 eV, 9% of their mean size (0.08 eV without RPBE)", "signs": "agree"}, "rates": {"about": "By transition-state theory, at kT/h over the highest in free energy of the top and the two sides, with no tunnelling, diffusion or count of equivalent paths. Where two fragments meet, a constant is per site, and is to be multiplied by both coverages. The adsorbate's atoms vibrate harmonically on a rigid slab, with imaginary modes and those under 50 cm⁻¹ raised to that, which understates the entropy of what is loosely bound. They leave out the layer's own vibrations and the entropy of its arrangements.", "°C": [200, 300, 400], "forward": {"rev-vdW-DF2_zero_point_change_to_the_top_eV": -0.04, "rev-vdW-DF2_prefactor_over_the_top_at_300_°C_per_s": "5.0e+12", "log10_rate_constant_per_s": {"rev-vdW-DF2": [-1.2, 1.3, 3.0], "r²SCAN+rVV10": [-1.3, 1.2, 2.9], "optB88-vdW": [-0.9, 1.5, 3.2], "RPBE": [-2.6, 0.1, 2.0], "range": [1.7, 1.4, 1.2], "range_without_RPBE": [0.4, 0.3, 0.3]}}, "backward": {"rev-vdW-DF2_zero_point_change_to_the_top_eV": -0.01, "rev-vdW-DF2_prefactor_over_the_top_at_300_°C_per_s": "3.9e+12", "log10_rate_constant_per_s": {"rev-vdW-DF2": [1.8, 3.7, 5.1], "r²SCAN+rVV10": [0.0, 2.2, 3.7], "optB88-vdW": [1.8, 3.7, 5.0], "RPBE": [2.5, 4.3, 5.5], "range": [2.5, 2.1, 1.8], "range_without_RPBE": [1.8, 1.5, 1.4]}}}, "in_rev-vdW-DF2": {"apart": {"CF*": "C to 3 Ru", "C*": "C to 3 Ru", "F*": "F to 3 Ru"}, "along_the_path": {"before": {"eV_against_the_top_on_the_structures_mesh": -1.17, "parting_C1–F2_Å": 1.33, "bonded": "C to 3 Ru"}, "top": {"eV_against_the_top_on_the_structures_mesh": 0.0, "parting_C1–F2_Å": 1.87, "bonded": "C to 3 Ru; F to 1 Ru"}, "after": {"eV_against_the_top_on_the_structures_mesh": -0.97, "parting_C1–F2_Å": 4.38, "bonded": "C to 3 Ru; F to 3 Ru"}}, "at_the_top": {"bonds_to_the_slab_Å": {"C1–Ru(s)": [1.87, 1.93, 2.01], "F2–Ru(s)": [2.12]}, "bader_charge_e": -0.85, "bader_charges_e": {"C1": -0.33, "F2": -0.52}, "work_function_eV": {"the_layer_alone": 5.69, "with_it": 6.05}, "wavenumbers_cm-1": "221i 119 327 427 531 600", "to_the_nearest_spectators_Å": ["C1–C(l) 2.93", "F2–C(l) 3.27", "F2–C(l) 4.27"], "structure_Å": "C1 0.00 0.00 1.09; F2 -0.04 1.56 2.12; Ru(s) -1.46 -0.75 0.08; Ru(s) 1.32 -0.72 -0.02; Ru(s) -0.07 1.69 0.00; C(l) -2.92 0.14 1.06; C(l) -0.07 4.65 1.05; C(l) 3.98 2.47 1.01"}}, "run_times": ["a search for a fragment's layers with the learned potential PET-MAD (84 atoms): 787 s on 16 vCPUs (AMD EPYC).", "anneals by molecular dynamics, and relaxations with a learned potential, and not DFT (68 atoms): 75 s on one shared H100.", "relaxations with a learned potential, and not DFT (68 atoms): 1 s on one shared H100.", "rev-vdW-DF2 relaxation of a slab in our DFT code, 5 runs (68 atoms): 25 to 79 s each on 16 vCPUs (AMD EPYC, Intel Xeon).", "rev-vdW-DF2 single point on a slab in our DFT code, with a search for lower electronic states, 3 runs (68 to 70 atoms): 25 to 278 s each on 16 vCPUs (AMD EPYC).", "a search for a fragment's poses with the learned potential PET-MAD (66 atoms): 80 s on 16 vCPUs (AMD EPYC).", "a search for a step's saddles with the learned potential PET-MAD, 2 runs (66 to 70 atoms): 591 to 936 s each on 16 vCPUs (AMD EPYC, Intel Xeon).", "a search for a fragment's poses among spectators with the learned potential PET-MAD (70 atoms): 82 s on 16 vCPUs (AMD EPYC).", "rev-vdW-DF2 search for a saddle and its ends in our DFT code, with the learned potential PET-MAD choosing the steps (70 atoms): 1,608 s on 16 vCPUs (Intel Xeon).", "r²SCAN+rVV10 single point on a slab in our DFT code, with a search for lower electronic states, 2 runs (68 to 70 atoms): 135 to 309 s each on 16 vCPUs (AMD EPYC, Intel Xeon).", "optB88-vdW single point on a slab in our DFT code, with a search for lower electronic states, 2 runs (68 to 70 atoms): 33 to 150 s each on 16 vCPUs (AMD EPYC, Intel Xeon).", "RPBE single point on a slab in our DFT code, with a search for lower electronic states, 2 runs (68 to 70 atoms): 31 to 76 s each on 16 vCPUs (AMD EPYC, Intel Xeon).", "rev-vdW-DF2 force constants of an adsorbate by finite differences in our DFT code (70 atoms): 155 s on 16 vCPUs (AMD EPYC)."]}